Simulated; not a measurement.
{"title": "A matched pair for the selective deposition of HfO₂: Hf(MeCp)₂Me₂, with aniline as the inhibitor, on Cu(111) and on HfO₂", "precursor": "Hf(MeCp)₂Me₂ [dimethylbis(methylcyclopentadienyl)hafnium]", "inhibitor": "aniline", "co-reactant": "H₂O [water]", "series": ["Selective deposition: each precursor, after aniline, on two surfaces. The first is bare Cu(111), and the second is amorphous HfO₂ with 6.7 OH per nm²", "Selective deposition: Hf(MeCp)₂Me₂ [dimethylbis(methylcyclopentadienyl)hafnium], after each inhibitor, on two surfaces. The first is bare Cu(111), and the second is amorphous HfO₂ with 6.7 OH per nm²"], "method": "Plane-wave PAW DFT, on periodic slabs. Learned potentials quenched any glass and proposed the poses and paths, and r²SCAN+rVV10 refined the lowest, so it gives the structures, bond lengths and charges. The other functionals' energies are single points on those structures, with hybrids only where the slab has a gap. A lower pose or path may exist, and only a few sorts of first reaction were searched. On a layer those were up to three sorts at what is left of the surface, and one attack on the inhibitor.", "known_errors": "Such calculations failed our test of whether they predict a measured selectivity. A kinetic rule, which we fixed beforehand, turned their energies into a call of growth on one surface, on the other, or with no selectivity. It was right for 22 of 50 published cases (44%), where always saying “no selectivity” is right for 25. Of the 25 selective cases it got 6 and had 3 backwards, and it called 9 of the other 25 selective. Where all the functionals agreed it was right for 19 of 38. On 24 further cases it got 11, as does that same guess. This tests the slabs, the energies and that rule together, and says nothing of any one energy's accuracy. The simpler comparisons of rates that are given here weren't tested themselves, and neither they nor the methods' agreement should be read as a forecast of whether or where a film grows. Each surface is one small, ideal patch, which is taken to stay as it is. A rate is that of the most reactive site that was found, however scarce, so a face with few such sites can seem as reactive as one with many. Steps, grain boundaries, dirt, later reactions, the precursor's decomposition in the gas and the growth of nuclei are left out, so a ratio of first steps' rates isn't a film's selectivity. This method's transition states missed our check against measurements: r²SCAN+rVV10 put 18 of 19, mostly of small molecules on silicon and metals, lower against the gas than experiments do, and was off by 0.38 eV on average (76% of their mean size, or 3.7 decades in a rate at 250 °C), and rev-vdW-DF2 by 0.30 eV (59%). A second check judged r²SCAN+rVV10's mean errors by pass marks that we fixed beforehand. Its measurements are mostly of small molecules, and its desorptions mostly of weakly bound ones, near 200 K. The 55 free-energy barriers to desorption from metals were 22% off, mostly too high, which passes, but is no better than guessing one value for all (rev-vdW-DF2 was 30% off, mostly too low, and misses). Without Au and Ag r²SCAN+rVV10's error is 32%, which would miss. The 31 on bare oxides and graphite were 18% off, which passes (rev-vdW-DF2 was 29% off, and misses). The 20 prefactors of desorption were 1.5 decades off, mostly too high, which only just passes, but is no better than guessing one value for all. The 16 free-energy barriers to a first reaction on metals were 26% off, mostly too low, which misses (rev-vdW-DF2 was 26% off, mostly too low, and misses). The 14 free-energy barriers to a layer's decomposition on metals were 51% off, mostly too high, which misses, and is no better than guessing one value for all (rev-vdW-DF2 was 50% off, and misses). The worst was four times too high, in a perfect layer that left its fragments no free site, and 3 more layers gave no value. The 10 chances that a precursor reacts at a collision were 4.2 decades off, too high in 8, which misses, and is no better than guessing one value for all (rev-vdW-DF2 was 4.0 decades off, too high in 8, and misses). About half of those references are our estimates from the dose that saturates a face, whereas the calculation is for its best site. The 12 chances that H₂ or CH₄ reacts at a collision with a metal were 1.6 decades off, too high in 12, which passes (rev-vdW-DF2 was 1.0 decades off, too high in 10, and passes). The 43 full layers' densities were 27% off, which misses. On metals the outcome was right for 42 of 43 molecules that react on heating, and 18 of 27 that leave whole, which misses. Another 5 of its slowest cases hadn't ended. No rate was checked for a precursor of Mo, Ru or Hf, on a native oxide, or for any precursor on a layer.", "definitions": "Energies are electronic ones, in eV, with no zero-point term. A binding energy, a top and a reaction energy count from the surface and the molecule apart, and are negative where they lie lower. A reaction's top is its highest saddle, or what stands in for one, and its products may lie higher still. Its barrier is that top above the whole molecule's bound state, as it's given. No barrier was searched between that state and the gas or a path's start, so the desorption barrier is taken as the binding's size. A reaction's values are those of the site where its path was followed, and its product may lie lower at another. A table of the fastest reaction's rates takes each method's own fastest at each temperature. But on a layer each reaction's way in from the gas was followed too, and gives the top where it's the harder step. A layer's loss counts from the intact layer, with any co-reactant apart. It's that of one of the better-held molecules, so a weaker one may go sooner, and the last ones later. A method that has no value for it is given r²SCAN+rVV10's in the fates. Those and the uptakes are a freshly dosed layer's, before any co-reactant. A star marks what is bound to the surface, and ·H a molecule or ligand that has taken up a hydrogen.", "rates": {"about": "Rates are by transition-state theory, from each named method's energies on r²SCAN+rVV10's structures, with a value for each temperature. The spread is the range of the methods' logarithms. rev-vdW-DF2 and optB88-vdW are close kin, so their agreement shows little. Gases are ideal, with their translation, rigid rotation, symmetry number and spin. Calculated vibrations are r²SCAN+rVV10's harmonic ones, of the whole molecule and of the surface's light atoms that it engages. A small imaginary one counts as real, and any under 50 cm⁻¹ is raised to that. Estimated vibrations come from a rule of ours, which turns a gas's rigid motions into soft vibrations and is fitted to calculated ones, so their prefactors are only typical ones. On 919 calculated states, most of them outside that fit, it misses the free energy's thermal part by 12% on average (about 13-fold in a rate at 280 °C), and by far more with bulky ligands, so it's shifted to match a like calculated state where there is one. For a bulky precursor that is bonded or reacting on an insulator's layer, that shift instead comes from fits of ours to how tightly its structure is held, made on about 4,000 calculated states. With each face left out in turn, they miss those states' thermal part by 5% on average (about threefold in a rate at 250 °C). They're less sure in the most crowded states, and at a top that is no saddle. On a conductor's layer the same fits are used, and are less sure, since they were made on insulators. They're corrected there by half of their mean miss on the clean face, for that precursor or else for others. Where a large freed ligand's level on a layer has only an estimate, that is corrected by its mean miss on the clean faces for which we calculated the vibrations. Every site is taken to cover 0.2 nm², to match the calculated one, to ignore its neighbours and to trap each molecule that strikes it while it's empty. Desorption follows from that by detailed balance. “At once” marks a constant over kT/h, about 10¹³ s⁻¹, where this theory fails and no spread is given. A reaction's rate is how fast an unreacted site is converted for good, if that were its only reaction. A product can fall back until its by-product leaves, or until a further step uses it up, which is assumed to take a second. Only the time that a site spends unreacted is counted, so a rate can exceed that step's. A layer's group that leaves as a molecule counts as lost only once it's in the gas. An H atom that splits off an arriving molecule on a metal is assumed not to return. The rate includes the wait for a molecule, so it can't exceed the collisions, and methods that all reach that limit may still differ on the barrier. Tunnelling, other conformers and a weakly bound molecule's free gliding are left out, so the spread isn't the whole error. These are single steps on an ideal face, and not rates of growth.", "celsius": [150, 250, 350], "pressures_Pa": {"precursor": 10, "inhibitor": 100, "co-reactant": 100}}, "surfaces": {"Cu(111)": {"is": "bare Cu(111)", "work_function_eV": {"r²SCAN+rVV10": 4.94}}, "HfO₂": {"is": "amorphous HfO₂ with 6.7 OH per nm²", "note": "This is one patch of 1.2 nm² of one glass, whose sites differ from each other and from other patches'.", "slab's_band_edges_from_the_vacuum_eV": {"r²SCAN+rVV10": {"highest_filled": -5.69, "lowest_empty": -1.4}, "HSE06-D3(BJ)": {"highest_filled": -6.39, "lowest_empty": -1.07}}}}, "precursor_on_the_clean_surfaces": {"Cu(111)": {"cell": "1.48 nm², 108 atoms before the gas, 3×3 k-points and 510 eV", "whole_molecule": {"held_by": "no bond or hydrogen bond, going by distances", "shortest_distances_Å": {"its H to the face's Cu": 2.05}, "bader_charge_of_the_bound_molecule_e": 0.04, "binding_energy_eV": {"r²SCAN+rVV10": -1.14, "rev-vdW-DF2": -0.84, "optB88-vdW": -1.02, "spread": "0.30 eV (26%)"}, "vibrations": "calculated", "desorption": {"log10_prefactor_per_second_at_250_C": 17.0, "log10_rate_constant_per_second": {"r²SCAN+rVV10": [4.0, 6.5, 8.2], "rev-vdW-DF2": [7.6, 9.4, 10.6], "optB88-vdW": [5.4, 7.7, 9.1], "spread": [3.6, 2.9, 2.4]}}}, "fastest_reaction_by_r²SCAN+rVV10_at_250_C": {"equation": "Hf(MeCp)₂Me₂ → C₁₄H₁₉Hf* + H*, by C–H scission", "doubts": ["Some of these results are doubtful; see the notes after them."], "sort": "scission of one of its C–H bonds", "lengths_at_its_top_Å": {"C–H, parting": 1.65}, "bader_charge_of_the_gas's_atoms_at_its_end_e": -0.73, "reaction_energy_eV": {"r²SCAN+rVV10": -0.95, "rev-vdW-DF2": -0.36, "optB88-vdW": -0.43, "spread": "0.59 eV (62%)"}, "vibrations": "calculated", "log10_prefactor_per_second_at_250_C": 12.7, "notes_on_the_results": {"doubts": ["By r²SCAN+rVV10 at 250 °C its H could return within a second, so its rate holds only if that H is carried off.", "Its reaction energy is that of a lower form of the product, to which no way was calculated."]}}, "other_reactions": [{"equation": "Hf(MeCp)₂Me₂ → Hf(MeCp)₂Me* + Me*", "r²SCAN+rVV10": {"reaction_energy_eV": -1.13}, "notes_on_the_results": {"doubts": ["At 250 °C its product mostly falls back."]}}, {"equation": "Hf(MeCp)₂Me₂ → Hf(MeCp)Me₂* + MeCp*", "doubts": ["Some of these results are doubtful; see the notes after them."], "r²SCAN+rVV10": {"reaction_energy_eV": -1.25}, "notes_on_the_results": {"doubts": ["Its saddle is very loose, or another motion's.", "Its reaction energy is that of a lower form of the product, to which no way was calculated."]}}]}, "HfO₂": {"cell": "1.19 nm², 105 atoms before the gas, 1×1 k-points and 540 eV", "doubts": ["Some of these results are doubtful; see the notes after them."], "whole_molecule": {"held_by": "no bond or hydrogen bond, going by distances", "shortest_distances_Å": {"its C to the face's Hf": 3.02}, "bader_charge_of_the_bound_molecule_e": 0.02, "binding_energy_eV": {"r²SCAN+rVV10": -1.41, "rev-vdW-DF2": -1.16, "optB88-vdW": -1.53, "HSE06-D3(BJ)": -1.71, "ωB97M-V": -1.56, "spread": "0.55 eV (39%)"}, "vibrations": "calculated", "desorption": {"log10_prefactor_per_second_at_250_C": 18.1, "log10_rate_constant_per_second": {"r²SCAN+rVV10": [2.6, 5.5, 7.5], "rev-vdW-DF2": [5.6, 8.0, 9.6], "optB88-vdW": [1.1, 4.4, 6.6], "HSE06-D3(BJ)": [-1.0, 2.7, 5.1], "ωB97M-V": [0.9, 4.2, 6.4], "spread": [6.6, 5.3, 4.5]}}}, "fastest_reaction_by_r²SCAN+rVV10_at_250_C": {"equation": "O–H* + Hf(MeCp)₂Me₂ → O–Hf(MeCp)₂Me* + CH₄", "doubts": ["Its top is the highest structure on the lowest way through all that DFT's search calculated, and may be no true saddle.", "Some of these results are doubtful; see the notes after them."], "sort": "exchange of its Me with the face's O–H", "lengths_at_its_top_Å": {"O–H, parting": 1.13, "Hf–C, parting": 2.61, "H–C, forming": 1.47, "Hf–O, forming": 2.18}, "reaction_energy_with_the_by_product_in_the_gas_eV": {"r²SCAN+rVV10": -2.42, "rev-vdW-DF2": -2.28, "optB88-vdW": -2.51, "HSE06-D3(BJ)": -2.51, "ωB97M-V": -2.4, "spread": "0.23 eV (10%)"}, "the_same_with_the_product_settled_to_a_lower_form_which_the_rates_do_not_use_eV": {"r²SCAN+rVV10": -2.57, "rev-vdW-DF2": -2.41, "optB88-vdW": -2.68, "HSE06-D3(BJ)": -2.67, "ωB97M-V": -2.57, "spread": "0.27 eV (11%)"}, "desorption_barrier_of_the_by_product_eV": {"r²SCAN+rVV10": 0.27, "rev-vdW-DF2": 0.23, "optB88-vdW": 0.33, "HSE06-D3(BJ)": 0.31, "ωB97M-V": 0.3, "spread": "0.10 eV (37%)"}, "vibrations": "calculated", "log10_prefactor_per_second_at_250_C": 11.0, "notes_on_the_results": {"doubts": ["An approximate top stands in for its transition state, so its rate is rough."]}}, "other_reactions": [{"equation": "O–H* + Hf(MeCp)₂Me₂ → O–Hf(MeCp)Me₂* + MeCpH", "doubts": ["Some of these results are doubtful; see the notes after them."], "r²SCAN+rVV10": {"reaction_energy_with_the_by_product_in_the_gas_eV": -0.4}, "notes_on_the_results": {"doubts": ["On its path the molecule comes near its periodic image, so the values include that contact.", "A path with a saddle 0.18 eV lower was passed over, for its poorer product or its other stages."]}}, {"equation": "Hf(MeCp)₂Me₂ → Hf(MeCp)₂Me* + Me*", "doubts": ["Some of these results are doubtful; see the notes after them."], "r²SCAN+rVV10": {"reaction_energy_eV": -1.11}, "notes_on_the_results": {"doubts": ["At 250 °C its product mostly falls back.", "A path with a saddle 0.24 eV lower was passed over, for its poorer product or its other stages.", "Its reaction energy is that of a lower form of the product, to which no way was calculated."]}}], "notes_on_the_results": {"doubts": ["The bound molecule comes within 2.6 Å of its periodic image, so its energy includes that contact."]}}}, "inhibitor_on_the_clean_surfaces": {"Cu(111)": {"cell": "0.88 nm², 64 atoms before the gas, 4×4 k-points and 510 eV", "whole_molecule": {"held_by": "1 bond between its N and the face's Cu", "shortest_distances_Å": {"its N to the face's Cu": 2.21}, "bader_charge_of_the_bound_molecule_e": 0.06, "binding_energy_eV": {"r²SCAN+rVV10": -1.18, "rev-vdW-DF2": -0.86, "optB88-vdW": -0.96, "spread": "0.32 eV (27%)"}, "vibrations": "calculated", "desorption": {"log10_prefactor_per_second_at_250_C": 17.2, "log10_rate_constant_per_second": {"r²SCAN+rVV10": [4.3, 6.8, 8.4], "rev-vdW-DF2": [8.1, 9.8, 11.0], "optB88-vdW": [6.9, 8.9, 10.2], "spread": [3.8, 3.0, 2.6]}}}, "fastest_reaction_by_r²SCAN+rVV10_at_250_C": {"equation": "aniline → NHPh* + H*, by N–H scission", "doubts": ["Some of these results are doubtful; see the notes after them."], "sort": "scission of its N–H bond", "lengths_at_its_top_Å": {"N–H, parting": 1.62}, "bader_charge_of_the_gas's_atoms_at_its_end_e": -0.78, "reaction_energy_eV": {"r²SCAN+rVV10": -0.78, "rev-vdW-DF2": -0.26, "optB88-vdW": -0.29, "spread": "0.52 eV (67%)"}, "vibrations": "calculated", "log10_prefactor_per_second_at_250_C": 12.5, "notes_on_the_results": {"doubts": ["By r²SCAN+rVV10 at 250 °C its H could return within a second, so its rate holds only if that H is carried off.", "Its reaction energy is that of a lower form of the product, to which no way was calculated."]}}, "other_reactions": [{"equation": "aniline → C₆H₆N* + H*, by C–H scission", "r²SCAN+rVV10": {"reaction_energy_eV": -0.48}}]}, "HfO₂": {"cell": "1.19 nm², 105 atoms before the gas, 1×1 k-points and 540 eV", "whole_molecule": {"held_by": "1 bond between its N and the face's Hf and 1 hydrogen bond between its H and the face's O", "shortest_distances_Å": {"its N to the face's Hf": 2.45, "its H to the face's O": 1.93}, "bader_charge_of_the_bound_molecule_e": 0.05, "binding_energy_eV": {"r²SCAN+rVV10": -1.4, "rev-vdW-DF2": -1.18, "optB88-vdW": -1.42, "HSE06-D3(BJ)": -1.54}, "vibrations": "calculated", "desorption": {"log10_prefactor_per_second_at_250_C": 18.3, "log10_rate_constant_per_second": {"r²SCAN+rVV10": [3.1, 6.0, 8.0], "rev-vdW-DF2": [5.7, 8.1, 9.7], "optB88-vdW": [2.8, 5.8, 7.8], "HSE06-D3(BJ)": [1.4, 4.7, 6.9], "ωB97M-V": [1.9, 5.1, 7.2], "spread": [4.3, 3.4, 2.8]}}}, "fastest_reaction_by_r²SCAN+rVV10_at_250_C": {"equation": "OH* + aniline → NHPh* + H₂O", "sort": "condensation of its N–H with the face's O–H group", "lengths_at_its_top_Å": {"N–H, parting": 1.44, "H–O, forming": 1.11, "Hf–N, forming": 2.28}, "reaction_energy_with_the_by_product_in_the_gas_eV": {"r²SCAN+rVV10": 0.28, "rev-vdW-DF2": 0.39, "optB88-vdW": 0.29, "HSE06-D3(BJ)": 0.1, "ωB97M-V": 0.25, "spread": "0.29 eV (104%)"}, "desorption_barrier_of_the_by_product_eV": {"r²SCAN+rVV10": 0.63, "rev-vdW-DF2": 0.58, "optB88-vdW": 0.65, "HSE06-D3(BJ)": 0.58, "ωB97M-V": 0.6, "spread": "0.07 eV (11%)"}, "vibrations": "calculated", "log10_prefactor_per_second_at_250_C": 13.2}, "other_reactions": [{"equation": "aniline → aniline*, which only swaps a proton with the face", "doubts": ["Some of these results are doubtful; see the notes after them."], "r²SCAN+rVV10": {"reaction_energy_eV": -1.37}, "notes_on_the_results": {"doubts": ["At 250 °C its product mostly falls back.", "Its saddle is very loose, or another motion's.", "Bonds other than its own changed too, and the energies include that.", "Its product is the whole molecule again, so its energy is no scission's, and its rate is only that of the swap."]}}]}}, "inhibitor_layers": {"Cu(111)": {"form": "a layer of C₆H₆N from aniline, held by N–Cu bonds (aniline → C₆H₆N* + ½ H₂)", "height_Å": 6.4, "bonds_to_the_face": {"N–Cu": {"for_each_molecule": 2.0, "mean_Å": 2.04}}, "share_of_the_face_hidden_from_above": 1.0, "widest_opening_from_above_Å": 0.1, "widest_opening_with_one_missing_Å": 1.8, "energy_of_adding_the_first_eV": {"r²SCAN+rVV10": -0.46, "rev-vdW-DF2": -0.1, "optB88-vdW": -0.18, "spread": "0.36 eV (78%)"}, "loss_by_H₂O": {"equation": "C₆H₆N* + H₂O → aniline + OH*", "doubts": ["Some of these results are doubtful; see the notes after them."], "reaction_energy_with_the_by_product_in_the_gas_eV": {"r²SCAN+rVV10": 0.24, "rev-vdW-DF2": 0.18, "optB88-vdW": 0.34, "spread": "0.16 eV (67%)"}, "the_same_with_the_product_settled_to_a_lower_form_which_the_rates_do_not_use_eV": {"r²SCAN+rVV10": 0.1, "rev-vdW-DF2": 0.03, "optB88-vdW": 0.17, "spread": "0.14 eV (140%)"}, "vibrations": "calculated", "log10_rate_per_molecule_per_second": {"r²SCAN+rVV10": [0.7, 0.9, 1.0], "rev-vdW-DF2": [-0.9, -0.4, 0.0], "optB88-vdW": [-0.5, 0.0, 0.3], "spread": [1.6, 1.0]}, "notes_on_the_results": {"doubts": ["The layer is crowded, in that its weakest molecule gains 0.6 eV less than a lone one in r²SCAN+rVV10. Any one molecule's loss can relieve that, so a fast loss may only thin the layer."]}}, "notes_on_the_results": {"doubts": ["At 200 °C, with the inhibitor at 100 Pa and what it gives off at 0.1 Pa, this layer's free energy is about 1.2 eV a cell above that of the clean face, by r²SCAN+rVV10 and a lone molecule's thermal terms. So it would fill only with more of the inhibitor, or less of that gas."]}}, "HfO₂": {"form": "a layer of C₆H₆N from aniline, held by N–Hf bonds, in place of some of the face's OH (aniline + OH* → C₆H₆N* + H₂O)", "molecules_in_the_cell": 5, "molecules_per_nm2": 4.2, "height_Å": 4.2, "bonds_to_the_face": {"N–Hf": {"for_each_molecule": 1.6, "mean_Å": 2.26}}, "share_of_the_face_hidden_from_above": 0.95, "widest_opening_from_above_Å": 1.2, "widest_opening_with_one_missing_Å": 2.3, "face's_protons_left_in_the_cell": {"O–H": 3}, "energy_of_adding_the_first_eV": {"r²SCAN+rVV10": 0.23, "rev-vdW-DF2": 0.34, "optB88-vdW": 0.24, "HSE06-D3(BJ)": 0.04, "ωB97M-V": 0.19, "spread": "0.30 eV (130%)"}, "loss_by_heat": {"equation": "C₆H₆N* + H* → aniline", "doubts": ["Some of these results are doubtful; see the notes after them."], "reaction_energy_with_the_by_product_in_the_gas_eV": {"r²SCAN+rVV10": 1.11, "rev-vdW-DF2": 0.84, "optB88-vdW": 1.06, "HSE06-D3(BJ)": 1.26, "ωB97M-V": 1.13, "spread": "0.42 eV (38%)"}, "vibrations": "calculated and estimated", "log10_rate_per_molecule_per_second": {"r²SCAN+rVV10": [4.8, 6.9], "rev-vdW-DF2": [4.3, 6.7, 8.0], "optB88-vdW": [0.9, 4.2, 6.4], "HSE06-D3(BJ)": [0.2, 3.6, 5.9], "ωB97M-V": [0.3, 3.7, 6.0]}, "notes_on_the_results": {"doubts": ["A stretch of its way has no located saddle, and a higher one may lie there.", "Its top has no imaginary vibration among the atoms that were moved, so it's very flat, or needs more of the face to move.", "The layer is crowded, in that its weakest molecule gains 0.5 eV less than a lone one in r²SCAN+rVV10. Any one molecule's loss can relieve that, so a fast loss may only thin the layer."]}}, "loss_by_H₂O": {"equation": "C₆H₆N* + H₂O → aniline + OH*", "doubts": ["Some of these results are doubtful; see the notes after them."], "reaction_energy_with_the_by_product_in_the_gas_eV": {"r²SCAN+rVV10": -0.2, "rev-vdW-DF2": -0.23, "optB88-vdW": -0.03, "HSE06-D3(BJ)": 0.04, "ωB97M-V": -0.04, "spread": "0.27 eV (135%)"}, "vibrations": "calculated", "log10_rate_per_molecule_per_second": {"r²SCAN+rVV10": [4.2, 4.4, 4.0], "rev-vdW-DF2": [3.8, 3.4, 3.1], "optB88-vdW": [4.4, 4.0, 3.7], "HSE06-D3(BJ)": [3.1, 2.9, 2.7], "ωB97M-V": [3.3, 3.4, 3.1]}, "notes_on_the_results": {"doubts": ["A stretch of its way has no located saddle, and a higher one may lie there.", "One of its bonds parts where no saddle was located, so its saddle is that of another stage.", "The layer is crowded, in that its weakest molecule gains 0.5 eV less than a lone one in r²SCAN+rVV10. Any one molecule's loss can relieve that, so a fast loss may only thin the layer."]}}, "notes_on_the_results": {"doubts": ["At 200 °C, with the inhibitor at 100 Pa and what it gives off at 0.1 Pa, this layer's free energy is about 1.2 eV a cell above that of the clean face, by r²SCAN+rVV10 and a lone molecule's thermal terms. So it would fill only with more of the inhibitor, or less of that gas."]}}}, "precursor_on_a_full_layer": {"Cu(111)": {"note": "These take the layer as given, though r²SCAN+rVV10 doesn't show it to stay at 350 °C.", "cell": "1.48 nm², with 212 atoms in the slab and its layer, 2×2 k-points and a cutoff of 510 eV", "not_searched": ["The clean face's reaction Hf(MeCp)₂Me₂ → Hf(MeCp)Me₂* + MeCp* wasn't searched here.", "The products of scission of one of its C–H bonds didn't keep their bonds as DFT relaxed them."], "whole_molecule": {"held_by": "no bond or hydrogen bond, going by distances", "shortest_distances_Å": {"its C to an inhibitor's H": 2.64}, "height_of_its_Hf_above_the_undisturbed_layer's_highest_heavy_atom_Å": 4.6, "bader_charge_of_the_bound_molecule_e": -0.01, "binding_energy_eV": {"r²SCAN+rVV10": -0.52, "rev-vdW-DF2": -0.46, "optB88-vdW": -0.69, "spread": "0.23 eV (44%)"}, "vibrations": "estimated", "desorption": {"log10_rate_constant_per_second": {"r²SCAN+rVV10": ["at once", "at once", "at once"], "rev-vdW-DF2": ["at once", "at once", "at once"], "optB88-vdW": [11.5, 12.8, "at once"]}}}}, "HfO₂": {"note": "These take the layer as given, though r²SCAN+rVV10 doesn't show it to stay at 150 or 250 or 350 °C.", "cell": "1.19 nm², with 160 atoms in the slab and its layer, 1×1 k-points and a cutoff of 540 eV", "doubts": ["Some of these results are doubtful; see the notes after them."], "not_searched": ["The clean face's reaction Hf(MeCp)₂Me₂ → Hf(MeCp)₂Me* + Me* wasn't searched here."], "whole_molecule": {"held_by": "no bond or hydrogen bond, going by distances", "shortest_distances_Å": {"its H to an inhibitor's C": 2.51}, "height_of_its_Hf_above_the_undisturbed_layer's_highest_heavy_atom_Å": 1.8, "bader_charge_of_the_bound_molecule_e": -0.01, "binding_energy_eV": {"r²SCAN+rVV10": -0.71, "rev-vdW-DF2": -0.64, "optB88-vdW": -0.96, "HSE06-D3(BJ)": -0.79, "ωB97M-V": -0.87, "spread": "0.32 eV (45%)"}, "vibrations": "estimated", "desorption": {"log10_prefactor_per_second_at_250_C": 18.4, "log10_rate_constant_per_second": {"r²SCAN+rVV10": [11.2, 12.6, "at once"], "rev-vdW-DF2": [12.1, "at once", "at once"], "optB88-vdW": [8.2, 10.2, 11.5], "HSE06-D3(BJ)": [10.3, 11.9, 12.9], "ωB97M-V": [9.4, 11.1, 12.3], "spread": [3.9, null, null]}}}, "notes_on_the_results": {"doubts": ["The bound precursor comes within 2.6 Å of its periodic image, so its energy includes that contact."]}}}, "precursor_on_a_layer_with_one_molecule_missing": {"Cu(111)": {"note": "These take the layer as given, though r²SCAN+rVV10 doesn't show it to stay at 350 °C.", "cell": "1.48 nm², with 199 atoms in the slab and its layer, 2×2 k-points and a cutoff of 510 eV", "not_searched": ["The clean face's reaction Hf(MeCp)₂Me₂ → Hf(MeCp)Me₂* + MeCp* wasn't searched here.", "The products of scission of its Hf–Me bond didn't keep their bonds as DFT relaxed them.", "The products of scission of one of its C–H bonds didn't keep their bonds as DFT relaxed them."], "whole_molecule": {"held_by": "no bond or hydrogen bond, going by distances", "shortest_distances_Å": {"its Hf to an inhibitor's H": 3.33}, "height_of_its_Hf_above_the_undisturbed_layer's_highest_heavy_atom_Å": 3.7, "bader_charge_of_the_bound_molecule_e": 0.0, "binding_energy_eV": {"r²SCAN+rVV10": -0.69, "rev-vdW-DF2": -0.61, "optB88-vdW": -0.88, "spread": "0.27 eV (39%)"}, "vibrations": "estimated", "desorption": {"log10_prefactor_per_second_at_250_C": 18.4, "log10_rate_constant_per_second": {"r²SCAN+rVV10": [11.5, 12.8, "at once"], "rev-vdW-DF2": [12.4, "at once", "at once"], "optB88-vdW": [9.2, 11.0, 12.2], "spread": [3.2, null, null]}}}, "fastest_reaction_by_r²SCAN+rVV10_at_250_C": {"equation": "[C₆H₆N]* + Hf(MeCp)₂Me₂ → Me* + [C₆H₆N]Hf(MeCp)₂Me, where the inhibitor's group is in square brackets", "doubts": ["Its way in between the inhibitors wasn't followed all the way from the gas, and may have a higher point.", "Some of these results are doubtful; see the notes after them."], "sort": "an attack at the N that anchors the inhibitor, with a ligand going to the face's Cu", "lengths_at_its_top_Å": {"Hf–C, parting": 3.21, "Hf–N, forming": 3.26}, "vibrations": "estimated", "log10_prefactor_per_second_at_250_C": 13.1, "notes_on_the_results": {"doubts": ["The precursor reacts much more slowly here than on the full layer. That layer's easiest path was tried here too, less the missing molecule, and did worse than there. A real gap has full layer around it, so this doesn't show that it blocks better.", "Its saddle wasn't followed down to the reactants and the products.", "The surface without what leaves was built afresh from the undisturbed layer, which gave a lower form than the search's own. No path to that form was searched.", "The search drew one of the face's own Cu atoms 7.9 Å up, and the energies include that. No barrier to that was calculated.", "The search drew one of the face's own Cu atoms 8.4 Å up in the products, and the energies include that. No barrier to that was calculated."]}}}, "HfO₂": {"note": "These take the layer as given, though r²SCAN+rVV10 doesn't show it to stay at 150 or 250 or 350 °C.", "cell": "1.19 nm², with 149 atoms in the slab and its layer, 1×1 k-points and a cutoff of 540 eV", "not_searched": ["The clean face's reaction Hf(MeCp)₂Me₂ → Hf(MeCp)₂Me* + Me* wasn't searched here."], "whole_molecule": {"held_by": "no bond or hydrogen bond, going by distances", "shortest_distances_Å": {"its H to an inhibitor's C": 2.67}, "height_of_its_Hf_above_the_undisturbed_layer's_highest_heavy_atom_Å": 1.6, "bader_charge_of_the_bound_molecule_e": -0.01, "binding_energy_eV": {"r²SCAN+rVV10": -0.84, "rev-vdW-DF2": -0.72, "optB88-vdW": -1.05, "HSE06-D3(BJ)": -0.9, "ωB97M-V": -0.98, "spread": "0.33 eV (39%)"}, "vibrations": "estimated", "desorption": {"log10_prefactor_per_second_at_250_C": 18.4, "log10_rate_constant_per_second": {"r²SCAN+rVV10": [9.7, 11.4, 12.5], "rev-vdW-DF2": [11.2, 12.6, "at once"], "optB88-vdW": [7.2, 9.4, 10.8], "HSE06-D3(BJ)": [8.9, 10.8, 12.0], "ωB97M-V": [8.0, 10.0, 11.3], "spread": [4.0, 3.2, null]}}}, "other_reactions": [{"equation": "O–H* + Hf(MeCp)₂Me₂ → O–Hf(MeCp)₂Me* + CH₄", "doubts": ["Some of these results are doubtful; see the notes after them."], "notes_on_the_results": {"doubts": ["Its saddle wasn't followed down to the reactants and the products.", "Its product is a lower form that another search met, perhaps at another place, and no path to that form was searched.", "The search drew one of the face's own O atoms 2.1 Å up, and the energies include that. No barrier to that was calculated.", "The search drew one of the face's own O atoms 2.3 Å up in the products, and the energies include that. No barrier to that was calculated.", "Other bonds changed too, or an inhibitor was pushed up, and the energies include that."]}}, {"equation": "O–H* + Hf(MeCp)₂Me₂ → O–Hf(MeCp)Me₂* + MeCpH", "doubts": ["Some of these results are doubtful; see the notes after them."], "notes_on_the_results": {"doubts": ["Its saddle wasn't followed down to the reactants and the products.", "The search drew one of the face's own O atoms 2.3 Å up, and the energies include that. No barrier to that was calculated.", "The search drew one of the face's own O atoms 2.3 Å up in the products, and the energies include that. No barrier to that was calculated.", "Other bonds changed too, or an inhibitor was pushed up, and the energies include that."]}}]}}, "comparison": {"about": "These are calculated steps on ideal slabs, and no forecast of whether or where a film grows, even where the methods agree. A rule that we built on such steps called 22 of 50 published cases of selective deposition rightly (44%), where always saying “no selectivity” gets 25. What follows comes from the same states as the rates above. The precursor's uptake is how often an empty site gains it for at least a second. Where the bound molecule stays that long, every collision is assumed to count, less any that a calculated saddle before that state turns back. Otherwise it's the collisions times the chance of its likeliest reaction that leaves its central atom there. It has a range where a product can fall back or carry that atom off, or where the whole molecule, if it ignored its neighbours, would fill most sites but leaves within a second, as the further step that uses that state up takes a second or no time. Where r²SCAN+rVV10 has a by-product leave within that second, its calculated exit is the further step, and gives no range. By our own criterion the inhibitor stays where a lone molecule takes the layer's form within 100 s at 100 Pa, and then can't return to the gas within a second. A form that loses an H to a metal, or an acidic one to a bare metallic nitride's N or a metal's adsorbed O (whose hop to the metal is assumed), stays instead unless it's over 0.2 eV uphill in free energy, with that H adsorbed or gone as H₂ at 0.1 Pa, and always where we lack the H's energy. The layer is then taken to be complete, unless heat removes one of its molecules, or takes one over the top of a scission on a metal (other than a β hydrogen's), within a second, which may only thin it, and the precursor then has no rate. Nor has it where a form that wouldn't last crosses such a top, or loses one of two fragments other than H, sooner than it returns to the gas. Otherwise, where no form stays the surface is taken to be clean, though a few molecules may still break there, and where only another form does, whose layer wasn't calculated, the precursor has no rate. A layer is full by our own cut-off on what a further molecule gains, and a missing molecule's site is as it was before the inhibitor came. Further bonds, cross-links and reactions of a molecule's leftover ligands are left out, and only a few sorts of loss were searched. A form that has given off a by-product is assumed not to return, though on a hydroxylated oxide it might, by taking a neighbouring OH's proton.", "the_inhibitor's_fate": {"Cu(111)": {"note": "These leave out its decomposition, which has no calculated rate.", "r²SCAN+rVV10": ["stays but may not fill its layer", "stays only if its by-product can't return", "doesn't stay"], "rev-vdW-DF2": ["doesn't stay", "doesn't stay", "doesn't stay"], "optB88-vdW": ["doesn't stay", "doesn't stay", "doesn't stay"]}, "HfO₂": {"r²SCAN+rVV10": ["thins or decomposes", "thins or decomposes", "thins or decomposes"], "rev-vdW-DF2": ["thins or decomposes", "thins or decomposes", "thins or decomposes"], "optB88-vdW": ["thins or decomposes", "thins or decomposes", "thins or decomposes"], "HSE06-D3(BJ)": ["thins or decomposes", "thins or decomposes", "thins or decomposes"], "ωB97M-V": ["reacts too slowly to stay", "thins or decomposes", "thins or decomposes"]}}, "log10_of_the_precursor's_uptake_on_Cu(111)_over_that_on_HfO₂": {"without the inhibitor": {"r²SCAN+rVV10": ["-4.6 to 1.5", "-2.0 to 0.4", "-1.3 to 0.5"], "rev-vdW-DF2": ["-5.4 to -2.3", "-3.9 to -1.7", "-2.8 to -1.3"], "optB88-vdW": ["-8.4 to -4.9", "-6.3 to -3.9", "-4.9 to -3.1"], "spread": [6.4, 4.3, 3.6]}}, "at_250_C": {"the inhibitor": "By r²SCAN+rVV10, on Cu(111) the inhibitor stays only if its by-product can't return, and on HfO₂ it thins or decomposes. On Cu(111) the layer's form lasts only if the H that it loses is carried off. On Cu(111) H₂O removes a better-held molecule of the layer in about 10^-1 s (C₆H₆N* + H₂O → aniline + OH*, +0.2 eV), which may only thin it, as it's crowded. What that leaves can differ from the calculated gap. On Cu(111) the full layer's free energy is about 1.7 eV a cell above that of the clean face, with its by-product at 0.1 Pa, so it may not fill. On Cu(111) no rate is given for the layer's loss by heat. On HfO₂ heat removes a better-held molecule of the layer in very roughly 10^-5 s (C₆H₆N* + H* → aniline, +1.1 eV). What that leaves can differ from the calculated gap. On HfO₂ H₂O removes a better-held molecule of the layer in very roughly 10^-4 s (C₆H₆N* + H₂O → aniline + OH*, -0.2 eV). What that leaves can differ from the calculated gap. By rev-vdW-DF2 and optB88-vdW, on Cu(111) it doesn't stay.", "without the inhibitor": "By r²SCAN+rVV10, on Cu(111) the precursor is taken up by reacting (Hf(MeCp)₂Me₂ → C₁₄H₁₉Hf* + H*, by C–H scission), at about 10^0 s⁻¹, or at about 10^2 s⁻¹ if the product of another path (Hf(MeCp)₂Me₂ → Hf(MeCp)₂Me* + Me*), which can fall back, is used up at once. On Cu(111) that holds only if the H that it loses doesn't return. On HfO₂ the precursor is taken up by reacting (O–H* + Hf(MeCp)₂Me₂ → O–Hf(MeCp)₂Me* + CH₄), at very roughly 10^2 s⁻¹. On HfO₂ the top is approximate, so the rate is rough. On HfO₂ part of that reaction's way has no calculated top, so the rate may be too high. Its calculated uptake is left undecided between the two by r²SCAN+rVV10, but at least tenfold faster on HfO₂ by rev-vdW-DF2 and optB88-vdW."}}, "run_times": {"about": "Measured hours of all the calculations that this pair draws on, most of which other records share. A card is a GPU.", "programs": ["dft", "dft", "PET-MAD-S 1.6.0", "dft-python", "simple-dftd3 1.7"], "r²SCAN+rVV10": {"core_hours": 3904.87, "card_hours": 0.17}, "rev-vdW-DF2": {"core_hours": 388.09}, "optB88-vdW": {"core_hours": 389.88}, "HSE06-D3(BJ)": {"core_hours": 85.98, "card_hours": 0.24}, "ωB97M-V": {"core_hours": 255.26, "card_hours": 0.54}, "searches, and other runs": {"core_hours": 1294.46, "card_hours": 0.43}}}